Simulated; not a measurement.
{"formula": "NbO2", "space_group": "I4_1/a", "property": "sound speeds, the Debye temperature, and rough estimates of the thermal conductivity", "method": {"name": "Christoffel's equation for sound, starting from the crystal as relaxed in r²SCAN", "program": "dft", "run_in": "r²SCAN", "by_quantity": ["Debye temperature, longitudinal speed of sound, transverse speed of sound: r²SCAN, from the elastic constants"], "in_general": "The elastic constants, from strained cells in the ground state's own method, give the speeds and the Debye temperature. Cahill's model gives the conductivity of a glass, and Slack's formula a rough one for the crystal, with no scattering calculated and the anharmonicity guessed from Poisson's ratio. In our test on 51 measured crystals, with r²SCAN's elastic constants, Slack's was typically off by a factor of 2.6, either way. The ground state's own program gives the stresses. Our own scripts fit the elastic constants to them, and apply the published formulas."}, "values": {"longitudinal_sound_speed_of_a_polycrystal_in_km/s": 7.81, "shear_sound_speed_of_a_polycrystal_in_km/s": 3.94, "Debye_mean_of_the_sound_speeds_in_km/s": 4.39, "highest_sound_speed_in_any_direction_in_km/s": 8.2, "lowest_sound_speed_in_any_direction_in_km/s": 3.08, "acoustic_impedance_of_a_polycrystal_in_MRayl": 45.9, "Debye_temperature_from_the_elastic_constants_in_K": 575, "least_lattice_thermal_conductivity_at_300_K_by_Cahill's_model_in_W/(m_K)": 1.3, "lattice_thermal_conductivity_at_300_K_by_Slack's_formula_in_W/(m_K)": 3.6}, "structure": {"origin_choice": 2, "cell": {"a": 13.728, "c": 5.99}, "sites": [["Nb", "16f", 0.114, 0.1244, 0.4737], ["Nb", "16f", 0.1251, 0.3845, 0.2205], ["O", "16f", 0.0127, 0.3743, -0.0101], ["O", "16f", 0.0258, 0.3757, 0.5032], ["O", "16f", 0.125, 0.0238, 0.7486], ["O", "16f", 0.125, 0.0129, 0.2573]], "relaxed_in": "r²SCAN", "starting_structure": "a measured one from the Crystallography Open Database"}, "notes_on_the_results": {"notes": ["Sound, from the elastic constants by the DFT code's r²SCAN: in a polycrystal 7.81 km/s lengthwise and 3.94 in shear, from a bulk modulus of 237 GPa, a shear modulus of 91.1 GPa and a density of 5.88 g/cm³. Its acoustic impedance is 45.9 MRayl.", "The three waves' speeds in km/s are 8.20, 3.95 and 3.08 along a; 8.16, 3.95 and 3.95 along c. Over all directions they range from 3.08 to 8.20.", "Debye temperature: 575 K, from a mean speed of 4.39 km/s, which is over the single crystal's directions and weights the slowest waves most.", "Cahill's model gives 1.30 W/(m K) at 300 K for the conductivity that its lattice would have as a glass, which is roughly the least that it could have.", "Slack's formula gives 3.6 W/(m K) at 300 K, for 48 atoms in the primitive cell and a Grüneisen parameter of 1.97, which is only guessed from Poisson's ratio, 0.33. No scattering of phonons was calculated."]}, "run_times": {"this_calculation": ["r²SCAN relaxation in a fixed cell for the elastic constants, 5 runs (48 atoms, 160 k-points): from 73 s (3 steps) to 12 min (7 steps) on 16 vCPUs, summing to 38 min."]}}